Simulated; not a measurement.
{"formula": "Dy12C6I17", "space_group": "C2/c", "property": "orbital make-up of the electronic states", "method": {"name": "r²SCAN+rVV10, with Löwdin's projections of the states", "program": "our DFT code", "known_error": "In our tests on 61 crystals, our DFT code and VASP agreed within 0.05 eV on a centre and 1 point on a share nine times in ten, but another choice of orbitals often changes a share by 10 to 60% of itself, and typically moves a centre by 0.1 eV, or by 0.3 for an early metal's d and 0.7 for a metal's p."}, "notes": ["Our DFT code projects the states on free atoms' orbitals, made orthogonal by Löwdin's method, and our own script averages over energy, so counts and shares are approximate.", "A shell's centre is the mean energy of the middle 80% of its filled states, over all its element's atoms, and its marks are the means around their 10% and 90% points. Its count includes its share of the bonds, so a formally empty shell has one too.", "Energies are from the valence-band top, and states are counted down to −17 eV. A shell may have gaps between its marks, so its centre is a mean and needn't be a level. Weight in a distant band can pull a mark far out, and the centre too.", "The shares of the highest filled and the lowest empty state are means over any states that are degenerate with them. Those within 0.3 eV can differ, since a flatter band nearby can outweigh that state.", "The rest of the states lies in shells that aren't named, such as most elements' outer s, or in no orbital, as between the atoms. Most metals' empty p shells aren't projected on, so their neighbours' counts and shares take in part of that weight.", "The d shell of Dy is wide enough to take in part of the neighbours' states, so its weight in the filled states can be too high.", "These states are calculated without spin–orbit coupling, which would split I 5p.", "The remaining notes are on the crystal's structure and ground state.", "Dy is calculated as trivalent, with its 4f electrons held in the core, so their moment and levels are left out. Its PAW file is pslibrary's, regenerated with an added f projector that was set by agreement with VASP.", "Dy is really divalent in salts such as its diiodide, but is held trivalent here. So this crystal may really lie above a mixture that holds Dy²⁺.", "The ground state leaves out spin–orbit coupling, which may narrow or close its gap.", "r²SCAN+rVV10 can choose the wrong magnetic order, or give one to a crystal that really has none."], "caution": "The crystal's structure or ground state is in some doubt; see the notes after the results.", "structure": {"cell": {"a": 19.143, "b": 12.066, "c": 18.433, "beta": 90.41}, "sites": [["Dy", "8f", 0.0023, 0.2963, 0.4768], ["Dy", "8f", 0.0407, 0.4911, 0.874], ["Dy", "8f", 0.047, 0.0279, 0.3466], ["Dy", "8f", 0.0729, 0.2658, 0.2123], ["Dy", "8f", 0.143, 0.4982, 0.5499], ["Dy", "8f", 0.1587, 0.2627, 0.3824], ["C", "8f", 0.0348, 0.4988, 0.5121], ["C", "8f", 0.0423, 0.3273, 0.3494], ["C", "8f", 0.0425, 0.2098, 0.3465], ["I", "4a", 0, 0, 0], ["I", "8f", 0.048, 0.2383, 0.8607], ["I", "8f", 0.1028, 0.4709, 0.7082], ["I", "8f", 0.1054, 0.0033, 0.1963], ["I", "8f", 0.1495, 0.2504, 0.0591], ["I", "8f", 0.1508, 0.2433, 0.5489], ["I", "8f", 0.1969, 0.0131, 0.3985], ["I", "8f", 0.2025, 0.4902, 0.8987], ["I", "8f", 0.2363, 0.2652, 0.2469]], "relaxed_in": "r²SCAN+rVV10", "starting_structure": "a calculated one from the Materials Project"}, "values": {"filled_shells": {"Dy 5d": {"electrons_per_atom": 2.1, "centre_eV": null, "lower_mark_eV": null, "upper_mark_eV": -0.8}, "C 2p": {"electrons_per_atom": 3.2, "centre_eV": null, "lower_mark_eV": null, "upper_mark_eV": -1.1}, "I 5p": {"electrons_per_atom": 5.2, "centre_eV": -4.27, "lower_mark_eV": -5.6, "upper_mark_eV": -3.0}}, "shares_within_0.3_eV_of_the_valence_band_top_percent": {"Dy 5d": 89, "C 2p": 4, "I 5p": 4, "the rest": 4}, "shares_within_0.3_eV_of_the_conduction_band_bottom_percent": {"Dy 5d": 88, "I 5p": 4, "C 2p": 3, "the rest": 5}, "shares_of_the_highest_filled_state_percent": {"Dy 5d": 87, "C 2p": 6, "I 5p": 4, "the rest": 4}, "shares_of_the_lowest_empty_state_percent": {"Dy 5d": 90, "I 5p": 4, "C 2p": 1, "the rest": 5}, "other_spins_edge_below_the_valence_band_top_eV": 0.48, "other_spins_edge_above_the_conduction_band_bottom_eV": 0.41, "top_and_bottom_have_opposite_spins": true}, "ground_state": {"method": "r²SCAN+rVV10", "program": "our DFT code", "energy_above_hull_meV_per_atom": 0, "magnetic_order_without_4f_moments": "ferromagnetic", "kind_of_order_is_decided_in_this_method": false}, "notes_on_the_results": {"notes": ["Part of Dy 5d lies far down, among the s bands, which pull its lower mark down to −10.8 eV, and can pull its centre too, which comes out at −3.84 eV, so neither is given as a value.", "Part of C 2p lies far down, among the s bands, which pull its lower mark down to −8.9 eV, and can pull its centre too, which comes out at −4.24 eV, so neither is given as a value.", "The remaining notes are on the crystal's structure and ground state.", "The magnetic order is undecided, since a rougher run with opposed spins, which are slight within the atomic spheres, ended near or below parallel spins and wasn't followed up.", "In r²SCAN+rVV10, a gap as narrow as this crystal's is often half the real one, or less."]}, "run_times": {"this_property": ["Our DFT code, r²SCAN+rVV10 single point with density of states (70 atoms, 3×3×3 k-mesh, 108-point k-mesh for the density of states, spin-polarised): 26 min on 16 vCPUs (AMD EPYC)."]}}